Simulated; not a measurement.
{"formula": "InAs", "space_group": "F-43m", "property": "the optical frequencies, with the atoms that move in each", "method": {"name": "lattice dynamics at Γ, starting from the crystal as relaxed in LDA", "program": "our DFT code", "run_in": "LDA", "as_run": ["Our DFT code calculated the vibrations at Γ by perturbation theory in LDA, for the relaxed crystal."], "in_general": "The harmonic frequencies at the zone centre of the primitive cell are calculated in the ground state's own method and magnetic order, for a metal or an insulator. They leave out the longitudinal shift, anharmonicity and the rest of the zone, so they can't show that a crystal is stable. Against 15 or more crystals' measurements, r²SCAN's and HSE06's highest frequency was typically 2 or 3% off, more if soft. Our DFT code gives the force constants, or VASP the forces on displaced atoms, from which our own scripts take them. The scripts impose the crystal's symmetry and the acoustic sum rule, and find the modes."}, "notes": ["Our DFT code calculated the vibrations at Γ by perturbation theory in LDA, for the relaxed crystal."], "values": {"lowest_optical_vibration_at_Γ_in_cm⁻¹": 215, "highest_vibration_at_Γ_without_the_longitudinal_shift_in_cm⁻¹": 215}, "structure": {"cell": {"a": 6.026}, "sites": [["In", "4a", 0, 0, 0], ["As", "4c", 0.25, 0.25, 0.25]], "relaxed_in": "LDA", "starting_structure": "a measured one from the Crystallography Open Database"}, "notes_on_the_results": {"notes": ["Optical vibrations at Γ in cm⁻¹: 215 (×3). Its kinetic energy is 61% As and 39% In.", "Each element's frequency in cm⁻¹, if one of its atoms moved in every primitive cell, all in step, with the other atoms held, as a root mean square over sites and directions: In 135 and As 167. The root mean square of all the frequencies at Γ, with the three acoustic ones as zero, is 152 cm⁻¹."]}, "run_times": {"this_calculation": ["Our DFT code, LDA DFPT Γ-point phonons with their ground state (2 atoms, 16×16×16 k-mesh): 31 s on 4 vCPUs (Intel Xeon)."]}}